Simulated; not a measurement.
{"formula": "SrCrO4", "space_group": "P2_1/c", "property": "relaxed structure and ground state", "method": {"name": "r²SCAN+D4", "program": "dft", "in_general": "The crystal is relaxed with density functional theory in a plane-wave PAW code, using r²SCAN+D4, with spin. That is r²SCAN, a meta-GGA functional, with the D4 correction for dispersion forces. DFT starts from a learned potential's guess (PET-MAD or PET-OMat) where that lies near the starting structure, and from the starting structure too where the guess goes far. A few collinear magnetic orders are tried wherever a moment survives, and the relaxation keeps the starting symmetry unless such an order lowers it. All this is at 0 K, for perfectly ordered crystals, without zero-point energy, spin–orbit coupling or a Hubbard U. D4 adds an attraction between pairs of atoms, whose strength goes by their elements, their numbers of neighbours and their estimated charges, and a term for triples. For many elements the pairs' strength can change abruptly with the number of neighbours, which put steps of up to 40 meV per atom in the energies of their measured crystals as we scaled the cells. Such steps turned up with Be, Na, Mg, K, Ca, Cr, Mn, Fe, Co, Ni, Rb, Sr, Tc, Ru, Pd, In, Sn, Cs, Ba, Eu, Re, Os, Tl and Pb, though seldom with some of them. Smaller ones, of up to about 7 meV per atom, also turned up with some of the other elements, most often Mo and W."}, "notes": ["The dispersion term of r²SCAN+D4 can change abruptly with an atom's number of neighbours. As we scaled measured crystals' cells, this put steps of up to 41 meV per atom in the energies of some with Cr, and of up to 14 meV per atom in the energies of some with Sr. We didn't check this crystal or its elements' references for such a step. One could make its cell and energy wrong."], "structure": {"cell": {"a": 6.711, "b": 7.363, "c": 8.568, "beta": 126.69}, "sites": [["Sr", "4e", 0.1688, 0.1582, 0.2722], ["Cr", "4e", 0.3133, 0.6657, 0.1976], ["O", "4e", 0.1205, 0.6609, 0.6202], ["O", "4e", 0.202, 0.5045, 0.2578], ["O", "4e", 0.33, 0.6027, 0.023], ["O", "4e", 0.4042, 0.2207, 0.1208]], "relaxed_in": "r²SCAN+D4", "starting_structure": "a measured one from the Crystallography Open Database", "before_relaxation": {"space_group": "P2_1/c", "cell": {"a": 6.741, "b": 7.375, "c": 8.591, "beta": 126.77}, "sites": [["Sr", "4e", 0.1699, 0.159, 0.2719], ["Cr", "4e", 0.3108, 0.6649, 0.1977], ["O", "4e", 0.1177, 0.6627, 0.6201], ["O", "4e", 0.2022, 0.5055, 0.2584], ["O", "4e", 0.3275, 0.6012, 0.0256], ["O", "4e", 0.4105, 0.2179, 0.1224]]}}, "values": {"volume_Å3_per_atom": 14.15, "density_g_per_cm3": 3.98, "formation_energy_eV_per_atom": -2.591, "band_gap_eV": 3.13, "least_direct_gap_eV": 3.15, "magnetic_order": "none"}, "measured": ["Measured at an unlisted temperature: a = 6.741 Å, b = 7.375 Å, c = 8.591 Å and β = 126.77° (Effenberger and Pertlik, Zeitschrift für Kristallographie, 1986; COD 9014695). The relaxed volume is 0.8% smaller. In the measured cell, the relaxed fractional coordinates put every atom within 0.05 Å of its measured place."], "notes_on_the_results": {"notes": ["Relaxed SrCrO₄: space group P2_1/c, 24 atoms in the primitive cell, 14.15 Å³ per atom, 3.98 g/cm³", "Neighbours: Sr has 9 O at 2.56 to 2.92 Å [1 more O at 3.25 Å]. Cr has 4 O (2 at 1.63, 1 at 1.64 and 1 at 1.65 Å) [CrO₄ tetrahedron, angles 106 to 112°]. O1 has 1 Cr at 1.65 Å and 3 Sr (1 at 2.61, 1 at 2.70 and 1 at 2.92 Å). O2 has 1 Cr at 1.64 Å and 2 Sr at 2.57 and 2.60 Å. O3 has 1 Cr at 1.63 Å and 2 Sr at 2.59 and 2.74 Å. O4 has 1 Cr at 1.63 Å and 2 Sr at 2.56 and 2.62 Å. The shortest Sr–Cr distance is 3.33 Å.", "Formation energy: −2.591 eV per atom, from fcc Sr (space group Fm-3m, ferromagnetic in r²SCAN+D4, unlike the real metal; the moments lower it by about 8 meV per atom), antiferromagnetic bcc Cr (space group Im-3m) and O₂ molecules.", "Magnetism: no moments survive from a start with parallel spins.", "Band gap (r²SCAN+D4): 3.13 eV, indirect, from the zone-boundary point k = (0.5, 0, 0) to a point near k = (0.17, 0.17, 0.13). The least direct gap is 3.15 eV, at a point near k = (0.5, 0.09, 0). Here k is in the reciprocal axes of the conventional cell."]}, "run_times": {"this_calculation": ["The learned potential PET-OMat, first guess at the structure, which DFT may not use (24 atoms): 11 s on 4 vCPUs (AMD EPYC).", "r²SCAN+D4 single point, 2 runs (24 atoms): 9 s (36 k-points, spin-polarised) and 9 s (126 k-points) on 16 vCPUs (AMD EPYC).", "r²SCAN+D4 relaxation (24 atoms, 36 k-points, 6 steps): 7 s on 16 vCPUs (AMD EPYC).", "r²SCAN+D4 single point with band energies, 2 runs (24 atoms, 36 k-points): 7 s (bands at 40 k-points) and 10 s (bands at 90 k-points) on 16 vCPUs (AMD EPYC).", "r²SCAN+D4 single point with band energies (24 atoms, 36 k-points, bands at 8 k-points): 36 s on 4 vCPUs (Intel Xeon).", "Together these used 14 vCPU-minutes."]}}